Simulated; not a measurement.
{"formula": "CsHS2O7", "space_group": "P-1", "property": "Bader charges", "method": {"name": "r²SCAN, with Bader's analysis of the density", "program": "our DFT code", "known_error": "In our tests on over 100 crystals, our DFT code's and VASP's mean charges of an element differed by 0.01 e in the median, and by about 0.3 e at most, in perchlorates, where our DFT code's match a calculation with all the electrons."}, "notes": ["Sites are numbered by element in the order of the structure's list, and are given only where an element's atoms differ by 0.05 e or more.", "A Bader charge is not an oxidation state: in a salt it's usually smaller, and in an alloy it also counts how the atoms share the space.", "Our own script averages the atoms' charges, and gives any maximum of the density on a bond between two like atoms of a non-metal or metalloid to those atoms.", "The remaining notes are on the crystal's structure and ground state.", "The gap in r²SCAN is typically 20 to 30% too narrow, by our tests."], "values": {"mean_charges_e": {"Cs": 0.95, "H": 0.68, "S": 3.97, "O": -1.37}, "charges_of_unlike_sites_e": {"O1": -1.33, "O2": -1.39, "O3": -1.38, "O4": -1.4, "O5": -1.39, "O6": -1.4, "O7": -1.27}, "mean_basin_volumes_Å3": {"Cs": 36.8, "H": 1.3, "S": 3.9, "O": 17.4}}, "structure": {"cell": {"a": 5.422, "b": 7.992, "c": 8.808, "alpha": 93.66, "beta": 103.41, "gamma": 106.1}, "sites": [["Cs", "2i", 0.202, 0.3117, 0.1364], ["H", "2i", 0.1856, 0.8902, 0.3453], ["S", "2i", 0.1506, 0.3056, 0.6175], ["S", "2i", 0.482, 0.1383, 0.8208], ["O", "2i", 0.1001, 0.8534, 0.4339], ["O", "2i", 0.157, 0.4047, 0.7606], ["O", "2i", 0.1847, 0.3893, 0.4831], ["O", "2i", 0.2399, 0.0318, 0.849], ["O", "2i", 0.3524, 0.9589, 0.2282], ["O", "2i", 0.3731, 0.7085, 0.0641], ["O", "2i", 0.3903, 0.2202, 0.6521]], "relaxed_in": "r²SCAN", "starting_structure": "a calculated one from the Materials Project"}, "ground_state": {"method": "r²SCAN", "program": "our DFT code", "energy_above_hull_meV_per_atom": 0, "magnetic_order": "none"}, "notes_on_the_results": {"notes": ["The basins leave out 5% of the cell, where the density is under 0.001 electrons per bohr³."]}, "run_times": {"this_property": ["Our DFT code, r²SCAN single point with Bader charges (22 atoms, 112 k-points): 18 s on 16 vCPUs (AMD EPYC)."]}}